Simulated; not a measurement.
{"formula": "Co6OF11", "space_group": "Amm2", "property": "band gap", "method": {"name": "HSE06, without phonons or spin–orbit coupling", "program": "dft", "known_error": "In our tests on 44 magnetic insulators of 3d metals, HSE06 missed the measured gap, mostly an edge of absorption, by 0.7 eV on average, and was usually too wide."}, "notes": ["Whether the gap is direct is left open, since the calculated cell is nearly 3 copies of a smaller one, whose bands it folds together.", "Excitations within a partly filled d shell can absorb light far below this gap.", "The remaining notes are on the crystal's structure and ground state.", "r²SCAN+U can choose the wrong magnetic order, or give one to a crystal that really has none."], "values": {"band_gap_eV": 2.66, "gap_type": null, "least_direct_gap_eV": null, "sizes_of_the_largest_moments_within_atomic_spheres_μB": {"Co": 2.88, "O": 0.34}}, "structure": {"cell": {"a": 9.497, "b": 6.663, "c": 6.523}, "sites": [["Co", "2a", 0, 0, 0], ["Co", "2b", 0.5, 0, 0.4626], ["Co", "4c", 0.1595, 0, 0.4617], ["Co", "4c", 0.3322, 0, 0.9621], ["O", "2a", 0, 0, 0.2672], ["F", "2a", 0, 0, 0.6871], ["F", "4c", 0.3296, 0, 0.6565], ["F", "4c", 0.3316, 0, 0.2675], ["F", "4e", 0.5, 0.196, 0.9612], ["F", "8f", 0.1632, 0.1947, 0.967]], "relaxed_in": "r²SCAN+U (U = 2.3 eV on Co)", "starting_structure": "a calculated one from the Materials Project"}, "ground_state": {"method": "r²SCAN+U", "program": "dft", "energy_above_hull_meV_per_atom": 23, "band_gap_eV": 1.56, "magnetic_order": "ferrimagnetic", "kind_of_order_is_decided_in_this_method": false}, "run_times": {"this_property": ["HSE06 single point with band energies (18 atoms, 75 k-points, bands at 7 k-points, spin-polarised): 1.9 min on 16 vCPUs (AMD EPYC)."]}}